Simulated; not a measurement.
{"formula": "Ba2Ca2Cu3HgO8", "space_group": "P4/mmm", "property": "refractive index and optical absorption", "method": {"name": "r²SCAN by independent particles, moved to HSE06's gap, without excitons, local fields, phonons or spin–orbit coupling", "program": "dft", "known_error": "We have no test on magnets, and in our tests on 54 other crystals with direct gaps over 1.2 eV, it missed the refractive index measured below the gap by 3% on average."}, "notes": ["The onsets share the error of HSE06's gap. In our tests on nine magnetic oxides of copper, HSE06's gap was always wider than the measured one, by 1.4 eV on average.", "The remaining notes are on the crystal's structure and ground state.", "r²SCAN binds monovalent Cu in oxides too weakly against divalent Cu and the metal, by about 0.1 eV for each Cu atom in our test against measurement. So it makes Cu₂O unstable against CuO and Cu, though the real one is stable.", "r²SCAN can choose the wrong magnetic order, or give one to a crystal that really has none."], "caution": "Some of these results are doubtful; see the notes after them.", "values": {"refractive_index_at_long_wavelengths": 2.41, "electronic_permittivity": 5.82, "refractive_index_at_589_nm": 3.04, "refractive_index_at_589_nm_by_polarisation": {"across c": 3.37, "along c": 2.24}, "birefringence_at_long_wavelengths": 0.41, "birefringence_at_589_nm": 1.137, "abbe_number": null, "onset_of_direct_absorption_at_1_per_μm_eV": 2.39, "onset_above_band_gap_eV": 1.02, "onset_of_direct_absorption_at_10_per_μm_eV": 2.43, "direct_absorption_at_589_nm_per_μm": 0, "efficiency_of_an_ideal_solar_cell_0.5_μm_thick_by_direct_absorption_percent": 7.5}, "structure": {"cell": {"a": 3.855, "c": 15.995}, "sites": [["Ba", "2g", 0, 0, 0.3158], ["Ca", "2g", 0, 0, 0.0988], ["Cu", "1c", 0.5, 0.5, 0], ["Cu", "2h", 0.5, 0.5, 0.1925], ["Hg", "1d", 0.5, 0.5, 0.5], ["O", "2f", 0, 0.5, 0], ["O", "2h", 0.5, 0.5, 0.3765], ["O", "4i", 0, 0.5, 0.1959]], "relaxed_in": "r²SCAN", "starting_structure": "a calculated one from the Materials Project"}, "ground_state": {"method": "r²SCAN", "program": "dft", "energy_above_hull_meV_per_atom": 2, "magnetic_order": "antiferromagnetic"}, "notes_on_the_results": {"notes": ["Every transition is moved up by 1.23 eV, which makes the least direct gap 2.23 eV, as in HSE06. The band gap in HSE06 is 1.37 eV, and without phonons nothing is absorbed between the two.", "The transition across r²SCAN's least direct gap is weak: its Kane energy 2|p|²/m is 0.01 eV, as a mean over polarisations (0.02 across c and 0.00 along c). That is summed over the 2 transitions within about 0.03 eV of the lowest. The first transition at that point whose mean Kane energy is 1 eV or more lies 3.05 eV higher.", "Some polarisation reaches 1 per μm at 2.38 eV, and at 2.49 eV all of them do, a spread of 0.11 eV. By axis, it is first reached at 2.38 eV across c and 2.49 eV along c.", "Up to 9 eV, the mean ε₂, smoothed, has peaks of 15 at 2.6 eV, 2.4 at 4.4 eV, 2.9 at 5.7 eV and 4.2 at 7.6 eV.", "The mean index rises by 0.9012 from 656 to 486 nm, for an Abbe number of 2.3, which doesn't count, since the crystal absorbs at or near those wavelengths.", "Sunlight (AM1.5G) offers 34.1 mA/cm² above the band gap of 1.37 eV, of which a film 500 nm thick on a mirror, with no reflection at its front, absorbs 7.9 by direct transitions. With only the radiative loss of a perfect absorber with that gap, a film's efficiency would be 7.5%. With so indirect a gap a real film also absorbs with a phonon's help, as silicon does, and could be far more efficient. That is as uncertain as the absorption near the edge.", "The shift exceeds the gap that it corrects, so the strength of the absorption near the edge is uncertain. Where that absorption is strong, the index is uncertain too, even at long wavelengths. In a magnet one shift for all transitions is crude, and those within an ion's own shell, which colour many such crystals, are missing. If p, d or f levels of Hg form a band edge, spin–orbit coupling mixes them, which can brighten a weak or forbidden transition, though not one that parity forbids, and can shrink the spread between polarisations.", "The remaining notes are on the crystal's structure and ground state.", "Without a U, the gap in r²SCAN of a compound with moments on an open d shell can be several times too narrow."]}, "run_times": {"this_property": ["HSE06 single point with band energies (32 atoms, 16 k-points, bands at 3 k-points, spin-polarised): 61 s on 16 vCPUs (AMD EPYC).", "r²SCAN single point with independent-particle optics, 2 runs (32 atoms, 100 k-points, spin-polarised): 44 s (1 k-point for the optics, 82 empty bands) and 21 min (140 empty bands) on 16 vCPUs (AMD EPYC).", "Together these used 6.0 vCPU-hours."]}}